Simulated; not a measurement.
{"formula": "La3BiTe2", "space_group": "Immm", "property": "relaxed structure and formation energy", "method": {"name": "r²SCAN+rVV10", "program": "our DFT code"}, "notes": ["A learned potential took the relaxation's first steps, and DFT finished it. No distortion of lower symmetry was looked for, except any that an order of spins or orbitals brings, so the crystal may be unstable against one.", "The values with spin–orbit coupling rest on a further run, with no atom moved. All the others leave it out. In our tests on six compounds, our DFT code and VASP differed by 0.01 eV per atom on average in the coupling's effect on the formation energy.", "The hull is built from a list of measured and predicted phases of these elements, in the same method. Most of those were relaxed by a learned potential and then loosely by DFT, which in a few left the potential's cell as it was.", "Without spin–orbit coupling, which lowers free atoms of Tl, Pb, Bi and Po, the cohesive energy is too high.", "The states at the Fermi level are averaged over about 0.1 eV.", "A label such as La1 counts that element's sites, in the structure's order.", "The formation energy is relative to double hcp La, rhombohedral Bi and trigonal Te."], "structure": {"cell": {"a": 4.622, "b": 6.52, "c": 13.786}, "sites": [["La", "2a", 0, 0, 0], ["La", "4i", 0, 0, 0.3337], ["Bi", "2d", 0.5, 0, 0.5], ["Te", "4j", 0.5, 0, 0.1667]], "relaxed_in": "r²SCAN+rVV10", "before_relaxation": {"source": "a calculated one from the Alexandria database", "space_group": "Immm", "cell": {"a": 4.625, "b": 6.533, "c": 13.881}, "sites": [["La", "2a", 0, 0, 0], ["La", "4i", 0, 0, 0.3326], ["Bi", "2d", 0.5, 0, 0.5], ["Te", "4j", 0.5, 0, 0.1662]]}}, "values": {"formation_energy_eV_per_atom": -1.679, "energy_above_hull_meV_per_atom": 0, "cohesive_energy_eV_per_atom": 5.05, "band_gap_eV": 0.0, "states_at_fermi_level_per_eV_per_atom": 0.55, "unenhanced_sommerfeld_coefficient_mJ_per_K2_per_mol_of_atoms": 1.3, "density_g_per_cm3": 7.04, "volume_Å3_per_atom": 34.62, "magnetic_order": "none", "formation_energy_with_spin_orbit_eV_per_atom": -1.669, "band_gap_with_spin_orbit_eV": 0.0, "states_at_fermi_level_with_spin_orbit_per_eV_per_atom": 0.56, "dimensions_of_bonding": 3, "is_polar": false, "nearest_neighbours_Å": {"La–Bi": 3.26, "La–Te": 3.26}, "neighbours": {"La1": "4 Te at 3.26 Å and 2 Bi at 3.26 Å", "La2": "2 Bi at 3.26 Å and 4 Te at 3.26 Å", "Bi": "6 La at 3.26 Å [octahedron]", "Te": "6 La at 3.26 Å [TeLa₆ octahedron]"}, "lowest_mixture_of_other_formulas": [{"formula": "La2BiTe", "space_group": "I4_1/amd", "share_of_atoms": 0.667, "formation_energy_eV_per_atom": -1.598, "structure_is_from": "Alexandria"}, {"formula": "LaTe", "space_group": "Fm-3m", "share_of_atoms": 0.333, "formation_energy_eV_per_atom": -1.842, "structure_is_from": "the Materials Project"}], "energy_above_that_mixture_meV_per_atom": 0}, "notes_on_the_results": {"notes": ["Through its 4 Te, La1 shares edges with 4 La, and corners with 12 La (La–Te–La 90 to 180°). Through its 4 Te, La2 shares edges with 5 La, and corners with 10 La (La–Te–La 90 to 180°). That count leaves out Bi.", "Another structure of this formula, one from Alexandria in space group Cmmm, lies 1 meV per atom below the crystal, which counts as a tie, and has nearly the same volume.", "No lower state came from starting with parallel spins."], "on_the_method": {"known_error": "On compounds with a large volume per atom in our tests, it missed measured formation enthalpies by 0.06 eV per atom and volumes by 1.7% on average. Its competing phases and elements may have used any of our builds. Put on one zero, their energies agreed within 0.13 meV per atom in nine of ten, but about one magnetic run in fifty ended in another state."}}, "run_times": {"relaxation_and_ground_state": ["The learned potential PET-MAD, first guess at the structure, which DFT may not use (6 atoms): 10 s on 4 vCPUs (AMD EPYC).", "Our DFT code, r²SCAN+rVV10 single point, 5 runs (6 atoms): from 9 s (160 k-points, light settings) to 21 s (480 k-points) on 4 vCPUs (AMD EPYC), summing to 71 s.", "Our DFT code, r²SCAN+rVV10 relaxation (6 atoms, 200 k-points, 4 steps): 10 s on 16 vCPUs (AMD EPYC).", "Our DFT code, r²SCAN+rVV10 single point with band energies (6 atoms, 240 k-points, bands at 175 k-points): 9 s on 16 vCPUs (AMD EPYC).", "Our DFT code, r²SCAN+rVV10 single point with density of states (6 atoms, 135 k-points, 1,080-point k-mesh for the density of states): 11 s on 16 vCPUs (AMD EPYC).", "Our DFT code, r²SCAN+rVV10+SOC single point with density of states (6 atoms, 135 k-points, 1,080-point k-mesh for the density of states): 24 s on 16 vCPUs (AMD EPYC).", "Together these used 20 vCPU-minutes."]}}